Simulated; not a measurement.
{"formula": "KPaTiO5", "space_group": "C2/c", "property": "band gap", "method": {"name": "HSE06, without phonons or spin–orbit coupling, but for the values that name the coupling", "program": "dft", "known_error": "In our three tests on gaps that end in an empty f level, HSE06 without spin–orbit coupling lay 0 to 1.1 eV above the measured optical gap."}, "notes": ["The change that spin–orbit coupling makes to the gap is from HSE06 made self-consistent with it.", "Coordinates of k are in the reciprocal axes of the conventional cell.", "The remaining notes are on the crystal's structure and ground state.", "Few compounds of Pa have been made, so a missing competing phase is likelier than usual."], "structure": {"cell": {"a": 7.477, "b": 9.842, "c": 8.045, "beta": 114.89}, "sites": [["K", "4e", 0, 0.3328, 0.25], ["Pa", "4a", 0, 0, 0], ["Ti", "4e", 0, 0.6857, 0.25], ["O", "4e", 0, 0.0677, 0.25], ["O", "8f", 0.0896, 0.2053, 0.6164], ["O", "8f", 0.193, 0.4275, 0.899]], "relaxed_in": "r²SCAN", "starting_structure": "a calculated one from the Alexandria database"}, "values": {"band_gap_eV": 5.21, "gap_type": "direct", "valence_top_at": "zone-boundary point k = (0, 1, 0)", "conduction_bottom_at": "zone-boundary point k = (0, 1, 0)", "least_direct_gap_eV": 5.21, "band_gap_with_spin_orbit_eV": 4.93, "least_direct_gap_with_spin_orbit_eV": 4.93}, "ground_state": {"method": "r²SCAN", "program": "dft", "energy_above_hull_meV_per_atom": 34, "band_gap_eV": 3.74, "band_gap_with_spin_orbit_eV": 3.41, "magnetic_order": "none"}, "run_times": {"this_property": ["HSE06 single point with band energies, 2 runs (16 atoms): 33 s (18 k-points, bands at 1 k-point) and 80 s (3×3×3 k-mesh, bands at 5 k-points) on 16 vCPUs (AMD EPYC).", "HSE06+SOC single point with band energies (16 atoms, 18 k-points, bands at 1 k-point): 4.5 min on 16 vCPUs (AMD EPYC).", "Together these used 1.7 vCPU-hours."]}}